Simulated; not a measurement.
{"formula": "CsPbCoCl5", "space_group": "C2/c", "property": "magnetic ground state among collinear orders", "method": {"name": "r²SCAN+U+rVV10 (U = 2.3 eV on Co)", "program": "dft", "known_error": "On oxides and halides with a U in our tests, it told rightly whether a magnet has a net moment or is an antiferromagnet in 158 of 184, missed measured ordered moments by 0.3 μB on average, and gave an order to 10 of 11 that really have none. Its competing phases and elements may have used any of our builds. Put on one zero, their energies agreed within 0.13 meV per atom in nine of ten, but about one magnetic run in fifty ended in another state."}, "notes": ["The moments are spins alone, and a site's is that within a sphere whose radius is about 0.4 of its atom's shortest bond.", "A label such as Cl2 counts that element's sites, in the structure's order.", "The values with spin–orbit coupling rest on a further run, with no atom moved and the spins started along c. All the others leave it out.", "In our tests on five chlorides and bromides, the gap in r²SCAN with a U was up to 1.5 eV too narrow.", "With spin–orbit coupling a gap in r²SCAN+U+rVV10 is usually too narrow, so it needn't be nearer the real one than the gap without."], "caution": "Some of these results are doubtful; see the notes after them.", "structure": {"cell": {"a": 9.234, "b": 12.662, "c": 9.849, "beta": 114.88}, "sites": [["Cs", "4e", 0, 0.3578, 0.25], ["Pb", "4a", 0, 0, 0], ["Co", "4e", 0, 0.6895, 0.25], ["Cl", "4e", 0, 0.0979, 0.25], ["Cl", "8f", 0.1113, 0.2109, 0.6258], ["Cl", "8f", 0.1791, 0.414, 0.9371]], "relaxed_in": "r²SCAN+U+rVV10 (U = 2.3 eV on Co)", "starting_structure": "a calculated one from the Alexandria database"}, "values": {"magnetic_order": "antiferromagnetic", "kind_of_order_is_decided_in_this_method": true, "net_moment_μB_per_formula_unit": 0.0, "site_moments_μB": {"Co": [2.6, -2.6], "Cl2": [0.04, -0.04], "Cl3": [0.04, -0.04]}, "with_spin_orbit": {"sizes_of_spin_moments_μB": {"Co": 2.6}}, "without_it_on_the_same_k_points": {"sizes_of_spin_moments_μB": {"Co": 2.6}}, "list_of_orders": [{"order": "the ground state's order (spins opposed in all of the Co–Co pairs at 5.36 Å and all at 6.88 Å)", "energy_meV_per_magnetic_atom": -0.9}, {"order": "spins opposed in half of the Co–Co pairs at 5.36 Å and none at 6.88 Å", "energy_meV_per_magnetic_atom": -0.8}, {"order": "spins opposed in none of the Co–Co pairs at 5.36 Å and all at 6.88 Å", "energy_meV_per_magnetic_atom": -0.7}, {"order": "spins opposed in all of the Co–Co pairs at 5.36 Å and half at 6.88 Å", "energy_meV_per_magnetic_atom": -0.6}, {"order": "parallel spins", "energy_meV_per_magnetic_atom": 0}]}, "ground_state": {"method": "r²SCAN+U+rVV10", "program": "dft", "energy_above_hull_meV_per_atom": 84}, "notes_on_the_results": {"notes": ["By their coarse meshes of k-points, the list's energies can be several meV off.", "The lowest orders that were compared lie within 1 meV per magnetic atom of each other, so in this method the crystal would order only below about 10 K, if at all, unless other pairs of spins couple more strongly.", "Spins are opposed in all of the Co–Co pairs at 5.36 Å and in all at 6.88 Å. The spins form alternating (001) layers, 4.5 Å apart.", "This is the lowest state found from ten collinear starts. The list's distances and energies, per Co, are from rougher runs with fewer k-points, on the structure relaxed from parallel spins. With the full k-points, and relaxed only where that promised a gain, this state lies 0.9 meV per Co below parallel spins. Relaxing this order promised next to no gain, so its structure is the one to which the parallel start relaxed. The list leaves out further states, from −0.5 up.", "The electrons with a U may settle in several states, and this is the lowest that a search found in this cell."]}}